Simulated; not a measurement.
{"formula": "Y2Hf2O5Se2", "space_group": "I4/mmm", "property": "point defect", "of": {"defect": "F on O's site", "site": ["O", "8g", 0, 0.5, 0.1031]}, "method": {"name": "HSE06 supercell at one k-point, with the atoms held where r²SCAN left them after a search in PBEsol, and corrected for its size", "program": "VASP 6.6.1, with our DFT code for the band gap and the permittivities, and pydefect 0.10.1 for the correction"}, "notes": ["Only the nearest neighbours are listed, so longer bonds may be left out.", "The remaining notes are on the crystal's structure and ground state.", "The gap in r²SCAN is typically 20 to 30% too narrow, by our tests.", "With spin–orbit coupling a gap in r²SCAN is usually too narrow, so it needn't be nearer the real one than the gap without."], "caution": "Some of these results are doubtful; see the notes after them.", "values": {"host_band_gap_eV": 3.1, "stable_charges": [1, -1], "transition_levels": [{"charges": "+1/-1", "above_valence_band_eV": 2.49, "below_conduction_band_eV": 0.61}]}, "structure": {"cell": {"a": 3.944, "c": 24.362}, "sites": [["Y", "4e", 0, 0, 0.3343], ["Hf", "4e", 0, 0, 0.0796], ["O", "2a", 0, 0, 0], ["O", "8g", 0, 0.5, 0.1031], ["Se", "4e", 0, 0, 0.2065]], "relaxed_in": "r²SCAN", "starting_structure": "a calculated one, made by putting other elements into a structure from the Materials Project or the Crystallography Open Database and relaxing it with the learned potential PET-OMat"}, "ground_state": {"method": "r²SCAN", "program": "our DFT code", "energy_above_hull_meV_per_atom": 35, "magnetic_order": "none"}, "notes_on_the_results": {"notes": ["Charges from +1 to −1 were calculated, in a supercell of 99 atoms whose images lie 11.8 Å apart. There, at one mean-value k-point, away from Γ, VASP relaxed 13 defect structures with PBEsol, and then, with r²SCAN, the best at each charge that the defect held. A relaxation stops, often at its first step in the second functional, once it is predicted to gain under 4 meV more in the first or 8 meV in the second, and that gain is counted. One that runs out of steps may have up to 50 meV left. The size correction (after Kumagai and Oba) uses a static permittivity of 13.2 to 16.7 by axis. Of two sites it is on the one that is lowest at a charge of +1, by 0.01 eV in PBEsol. Its other charges were started only there, and on another site its levels may differ.", "VASP then ran HSE06 on four of the defect's structures and on the perfect cell, with the atoms held. Those are the states that were stable in r²SCAN or might become so, and the hybrid hasn't tested any other charge. The valence-band top is the perfect cell's highest level, moved by r²SCAN's step from its k-point to the true top, and the gap of 3.1 eV is HSE06's by our DFT code. These values leave out spin–orbit coupling, which narrows the ground state's gap by 0.14 eV.", "As the Fermi level rises through the gap, the defect's charge goes from +1 to −1. (+1/−1) lies 2.49 eV above the valence-band top and 0.61 eV below the conduction-band bottom. It takes more than one electron at once (negative U), and there the charge 0 lies 0.19 eV higher.", "Counting from the valence-band top, the study from r²SCAN's energies, in the same gap, has (+1/−1) at 2.40 eV.", "At a charge of +1, it has 2 Hf at 2.12 Å, where O had 2 Hf at 2.05 Å and 2 Y at 2.49 Å (of which 2 Y are now 2.77 Å away). At a charge of −1, it has 2 Hf at 2.16 Å and 2 O at 2.56 Å, where O had 2 Hf at 2.05 Å and 2 Y at 2.49 Å (of which 2 Y are now 3.43 to 4.06 Å away), and lies 1.7 Å off the site.", "HSE06 often makes so wide a gap too narrow, by a few tenths of an eV or, in the widest, by over 2 eV, so levels may lie further from one edge or both than is given, and one just inside the true gap may be missed."], "on_the_method": {"known_error": "Twenty donors' levels were 0.13 eV from measured ones on average, but the eight deeper than 0.1 eV were 0.3 off and the worst 1.2."}}, "run_times": {"this_property": ["Our DFT code, HSE06 single point (11 atoms, 49 k-points): 27 s on 16 vCPUs (AMD EPYC).", "Our DFT code, r²SCAN single point with band energies (11 atoms, 144 k-points, bands at 4 k-points): 10 s on 4 vCPUs (AMD EPYC).", "Our DFT code, r²SCAN DFPT Γ-point phonons, permittivity and Born charges with their ground state (11 atoms, 100 k-points, further k-points of its own for the field's response): 35 s on 16 vCPUs (AMD EPYC).", "pydefect, finite-size charge corrections, 18 runs: 2 to 3 s each on 4 vCPUs (AMD EPYC), summing to 44 s.", "Its runs, timed or not, include those on the perfect crystal, and the semilocal search for the defect's structures."]}}